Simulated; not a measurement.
{"material": "amorphous Si₁₈Ge₉Te₇₃", "family": "chalcogenide glasses", "design": {"Ge": 9, "As": 0, "Sb": 0, "Si": 18, "Ga": 0, "chalcogens": {"Te": 100}}, "nominal_atomic_percent": {"Si": 18, "Ge": 9, "Te": 73.0}, "method": "A learned potential (a NEP fitted to r²SCAN-D3) cooled 16 melts of about 400 atoms from 1400 K at 0.5 K/ps in LAMMPS. The melts were cooled under 0.1 GPa, which was then released. The densities and neighbours are the potential's, at 300 K, over the 16 that stayed amorphous. The mean coordination counts an atom's neighbours, which lie within 1.18 times the sum of the covalent radii. The neighbours are counted in the same way. The rest are means over small cells, which the potential quenched faster. r²SCAN-D3 in the DFT code relaxed the atoms without spin, in a cell whose volume the potential had set, and HSE06 was run on the result. A gap lies between a cell's highest filled and lowest empty levels at Γ. The gap without tail states leaves about four orbitals per hundred atoms out of each band. The formation energy is from the elements' crystals, with no correction. The quench is many orders of magnitude faster than any real melt's, and the glass has no hydrogen or pores, so a deposited film may be denser or lighter. This composition may crystallise or unmix when it is really melted. In tests r²SCAN-D3 lowered the potential's resting cells by 20 to 75 meV/atom, so the potential's structures are approximate.", "check_against_measurements": {"summary": "This method's density was compared with 44 bulk chalcogenide glasses. It was 5% low on average and 12% low at worst, and a change between any two was off by 4.4% (root mean square). Between like glasses of one series it did no better than keeping the volume of an atom constant. The error follows the composition, for a reason that is unchecked. Ge–As–Se glasses with at most 25% Ge and at least 60% Se were 6 to 10% too light and GeS₂ 12%, while selenides with 33 to 40% Ge were within 2%, glasses with Ga within about 3%, and tellurides 0 to 5% too light. The number density is the same quantity over the known mean mass, so it has the same errors. No deposited film was compared, and nor was any gap, formation energy or coordination number.", "properties": {"density": {"bar": "met", "least_change_taken_as_resolved": "13%"}, "number density": {"bar": "met", "least_change_taken_as_resolved": "13%"}}}, "density_g_per_cm3": {"mean": 4.785, "standard_error": 0.008}, "atoms_per_nm3": {"mean": 27.509, "standard_error": 0.045}, "mean_coordination": {"mean": 2.598, "standard_error": 0.003}, "formation_energy_ev_per_atom": {"mean": 0.039, "standard_error": 0.004}, "r2scan_gap_ev": {"mean": 0.479, "standard_error": 0.106}, "r2scan_gap_without_tail_states_ev": {"mean": 1.131, "standard_error": 0.032}, "hse06_gap_ev": {"mean": 0.735, "standard_error": 0.158}, "hse06_gap_without_tail_states_ev": {"mean": 1.508, "standard_error": 0.034}, "each_glass_density_g_per_cm3": [4.858, 4.754, 4.779, 4.76, 4.78, 4.737, 4.782, 4.786, 4.841, 4.798, 4.792, 4.772, 4.789, 4.78, 4.798, 4.745], "neighbours": {"Ge": {"Ge": {"number": 0.146, "distance_angstrom": 2.545}, "Si": {"number": 0.066, "distance_angstrom": 2.421}, "Te": {"number": 3.637, "distance_angstrom": 2.671}}, "Si": {"Ge": {"number": 0.033, "distance_angstrom": 2.421}, "Si": {"number": 0.238, "distance_angstrom": 2.362}, "Te": {"number": 3.729, "distance_angstrom": 2.538}}, "Te": {"Ge": {"number": 0.448, "distance_angstrom": 2.671}, "Si": {"number": 0.92, "distance_angstrom": 2.538}, "Te": {"number": 0.73, "distance_angstrom": 2.859}}}, "small_cells": {"asked": 6, "relaxed": 6, "with_hse06": 6, "whose_relaxation_ended_early": 0, "with_crystalline_order": 0}, "run_times": ["a learned potential's quench at 0.5 K/ps in LAMMPS, 4 melts to a run, 4 runs (400 atoms): 4,329 to 4,925 s each on 4 vCPUs (AMD EPYC).", "a learned potential's quench of 6 small cells in LAMMPS (78 atoms): 200 s on 4 vCPUs (AMD EPYC).", "r²SCAN-D3 relaxation, 6 runs (78 to 81 atoms): 97 to 627 s each on 16 vCPUs (AMD EPYC, Intel Xeon).", "r²SCAN-D3 single point, 6 runs (78 to 81 atoms): 10 to 36 s each on 16 vCPUs (AMD EPYC).", "HSE06 single point, 6 runs (78 to 81 atoms): 26 to 81 s each on 16 vCPUs (AMD EPYC)."]}